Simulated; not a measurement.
{"formula": "C2H3N3S", "space_group": "P2_1/c", "property": "phonon spectrum", "method": {"name": "harmonic phonons by finite displacements in r²SCAN+rVV10", "program": "The DFT code for the forces and phonopy 4.13 for the interpolation, with our own scripts for the force constants and sums", "known_error": "In our tests of r²SCAN on insulators without moments, the highest optical frequency at Γ, without any longitudinal shift, was typically 1.3% from the measured one (91 crystals) and the entropy at 298 K 1.2% (62), with nine in ten within about 6 and 4%, but one soft polar mode was 30% too low."}, "notes": ["The force constants are from frozen waves at 8 distinct wavevectors, on a superlattice that is at least 10 Å across.", "The LO–TO splitting is from Born charges and ε∞ found by perturbation theory with r²SCAN.", "The optical frequencies at Γ are without the shift of the longitudinal modes.", "The sums over the modes are given whether or not the crystal survives to each temperature, and leave out anharmonicity and thermal expansion.", "The low modes, which move whole molecules or free atoms against one another, weren't tested against measurement.", "An instability between the calculated wavevectors could be missed, as could a weak one to a uniform strain.", "The Debye temperature is that of a Debye spectrum with the same mean frequency, and can lie far from the usual one, which rests on the sound waves.", "Wavevectors q are in the reciprocal axes of the conventional cell.", "The remaining notes are on the crystal's structure and ground state.", "In a crystal of molecules, the gap in r²SCAN+rVV10 was typically 35 to 45% narrower than by G₀W₀ in our tests."], "caution": "Some of these results are doubtful; see the notes after them.", "structure": {"cell": {"a": 5.468, "b": 13.285, "c": 6.304, "beta": 122.04}, "sites": [["C", "4e", 0.1091, 0.1706, -0.0012], ["C", "4e", 0.3527, 0.5916, 0.679], ["H", "4e", 0.3048, 0.2093, 0.0433], ["H", "4e", 0.2665, 0.073, 0.4938], ["H", "4e", 0.3017, 0.0084, 0.7583], ["N", "4e", 0.078, 0.1231, 0.1624], ["N", "4e", 0.1838, 0.5783, 0.4339], ["N", "4e", 0.3827, 0.0546, 0.6794], ["S", "4e", 0.1895, 0.6639, 0.8025]], "relaxed_in": "r²SCAN+rVV10", "starting_structure": "a measured one from the Crystallography Open Database"}, "values": {"has_imaginary_modes": null, "highest_frequency_cm-1": 3401, "optical_frequencies_at_gamma_cm-1": [38, 58, 59, 70, 74, 78, 78, 90, 97, 99, 103, 116, 119, 121, 123, 146, 146, 150, 151, 163, 165, 271, 272, 273, 276, 407, 407, 425, 427, 554, 557, 558, 559, 580, 583, 586, 587, 595, 596, 597, 621, 637, 645, 645, 646, 682, 682, 691, 692, 742, 749, 760, 760, 777, 779, 784, 786, 787, 787, 797, 805, 907, 910, 911, 912, 1065, 1069, 1070, 1070, 1160, 1161, 1174, 1174, 1239, 1242, 1243, 1245, 1362, 1364, 1366, 1366, 1468, 1470, 1472, 1474, 1545, 1547, 1548, 1551, 1639, 1641, 1672, 1672, 3179, 3179, 3199, 3210, 3210, 3211, 3212, 3214, 3336, 3336, 3343, 3355], "highest_longitudinal_frequency_at_gamma_cm-1": 3401, "frequencies_at_zone_boundary_cm-1": {"q = (0, 1/2, 0)": [24, 24, 36, 36, 43, 43, 70, 70, 81, 81, 95, 95, 105, 105, 112, 112, 126, 126, 148, 148, 154, 154, 163, 163, 271, 271, 275, 275, 407, 407, 428, 428, 557, 557, 558, 558, 582, 582, 587, 587, 596, 596, 620, 620, 645, 645, 646, 646, 682, 682, 692, 692, 745, 745, 760, 760, 778, 778, 785, 785, 787, 787, 802, 802, 908, 908, 912, 912, 1066, 1066, 1072, 1072, 1161, 1161, 1174, 1174, 1240, 1240, 1244, 1244, 1362, 1362, 1368, 1368, 1469, 1469, 1473, 1473, 1546, 1546, 1552, 1552, 1641, 1641, 1672, 1672, 3180, 3180, 3209, 3209, 3210, 3210, 3215, 3215, 3336, 3336, 3355, 3355], "q = (1/2, 0, 1/2)": [43, 43, 54, 54, 59, 59, 71, 71, 87, 87, 101, 101, 110, 110, 114, 114, 125, 125, 138, 138, 150, 150, 160, 160, 271, 271, 277, 277, 406, 406, 425, 425, 550, 550, 559, 559, 562, 562, 583, 583, 589, 589, 627, 627, 651, 651, 654, 654, 682, 682, 691, 691, 738, 738, 742, 742, 781, 781, 785, 785, 793, 793, 807, 807, 910, 910, 912, 912, 1066, 1066, 1070, 1070, 1161, 1161, 1174, 1174, 1242, 1242, 1245, 1245, 1364, 1364, 1367, 1367, 1470, 1470, 1472, 1472, 1543, 1543, 1563, 1563, 1638, 1638, 1677, 1677, 3180, 3180, 3206, 3206, 3210, 3210, 3213, 3213, 3338, 3338, 3349, 3349], "q = (1/2, 0, 0)": [46, 60, 70, 72, 78, 81, 82, 85, 91, 91, 96, 101, 102, 103, 104, 105, 115, 119, 130, 135, 149, 150, 188, 188, 265, 270, 280, 282, 412, 413, 420, 421, 525, 532, 538, 542, 589, 589, 595, 596, 600, 604, 625, 628, 636, 636, 653, 657, 684, 685, 693, 694, 736, 742, 755, 758, 775, 777, 779, 780, 782, 796, 800, 810, 907, 909, 913, 915, 1065, 1065, 1066, 1066, 1149, 1149, 1170, 1171, 1240, 1241, 1242, 1243, 1364, 1365, 1376, 1377, 1468, 1469, 1469, 1469, 1554, 1558, 1566, 1577, 1647, 1647, 1675, 1678, 3179, 3179, 3209, 3210, 3211, 3211, 3215, 3226, 3338, 3340, 3353, 3358], "q = (1/2, 1/2, 1/2)": [48, 48, 54, 54, 57, 57, 72, 72, 81, 81, 103, 103, 108, 108, 114, 114, 127, 127, 138, 138, 150, 150, 159, 159, 271, 271, 277, 277, 406, 406, 425, 425, 550, 550, 559, 559, 562, 562, 583, 583, 589, 589, 627, 627, 651, 651, 654, 654, 682, 682, 691, 691, 738, 738, 741, 741, 781, 781, 785, 785, 793, 793, 807, 807, 910, 910, 912, 912, 1066, 1066, 1071, 1071, 1161, 1161, 1174, 1174, 1242, 1242, 1245, 1245, 1364, 1364, 1367, 1367, 1470, 1470, 1472, 1472, 1543, 1543, 1563, 1563, 1638, 1638, 1677, 1677, 3179, 3179, 3205, 3205, 3210, 3210, 3213, 3213, 3338, 3338, 3350, 3350], "q = (1/2, 1/2, 0)": [50, 50, 74, 74, 81, 81, 81, 81, 93, 93, 98, 98, 102, 102, 107, 107, 113, 113, 134, 134, 148, 148, 188, 188, 267, 267, 281, 281, 412, 412, 421, 421, 528, 528, 540, 540, 589, 589, 595, 595, 602, 602, 627, 627, 636, 636, 655, 655, 685, 685, 693, 693, 738, 738, 757, 757, 776, 776, 779, 779, 786, 786, 806, 806, 908, 908, 914, 914, 1065, 1065, 1066, 1066, 1149, 1149, 1171, 1171, 1240, 1240, 1242, 1242, 1364, 1364, 1376, 1376, 1468, 1468, 1469, 1469, 1555, 1555, 1572, 1572, 1647, 1647, 1676, 1676, 3179, 3179, 3209, 3209, 3211, 3211, 3221, 3221, 3338, 3338, 3355, 3355], "q = (0, 1/2, 1/2)": [50, 50, 54, 54, 67, 67, 73, 73, 93, 93, 99, 99, 100, 100, 107, 107, 114, 114, 137, 137, 149, 149, 192, 192, 274, 274, 277, 277, 413, 413, 423, 423, 533, 533, 537, 537, 589, 589, 595, 595, 611, 611, 613, 613, 644, 644, 646, 646, 685, 685, 694, 694, 744, 744, 761, 761, 777, 777, 780, 780, 787, 787, 796, 796, 910, 910, 911, 911, 1066, 1066, 1067, 1067, 1150, 1150, 1170, 1170, 1240, 1240, 1241, 1241, 1363, 1363, 1379, 1379, 1468, 1468, 1469, 1469, 1543, 1543, 1563, 1563, 1649, 1649, 1671, 1671, 3179, 3179, 3210, 3210, 3211, 3211, 3223, 3223, 3339, 3339, 3368, 3368], "q = (0, 0, 1/2)": [51, 51, 53, 53, 68, 68, 77, 77, 87, 87, 99, 99, 102, 102, 105, 105, 117, 117, 136, 136, 150, 150, 192, 192, 274, 274, 277, 277, 413, 413, 423, 423, 533, 533, 537, 537, 589, 589, 595, 595, 611, 611, 613, 613, 644, 644, 645, 645, 685, 685, 694, 694, 744, 744, 762, 762, 776, 776, 780, 780, 786, 786, 796, 796, 910, 910, 911, 911, 1066, 1066, 1067, 1067, 1150, 1150, 1170, 1170, 1240, 1240, 1241, 1241, 1364, 1364, 1379, 1379, 1468, 1468, 1469, 1469, 1543, 1543, 1564, 1564, 1649, 1649, 1671, 1671, 3179, 3179, 3210, 3210, 3211, 3211, 3223, 3223, 3339, 3339, 3368, 3368]}, "dispersion_cm-1": {"(ζ, 0, 0)": {"ζ = 0": [0, 0, 0, 38, 58, 59, 70, 74, 78, 78, 90, 98, 99, 103, 116, 119, 121, "…", 3212, 3239, 3336, 3336, 3343, 3362], "ζ = 1/4*": [36, 37, 52, 57, 68, 73, 81, 82, 83, 86, 94, 98, 98, 104, 109, "…", 3230, 3336, 3338, 3350, 3360], "ζ = 1/2": [46, 60, 70, 72, 77, 81, 82, 85, 91, 91, 96, 101, 102, 103, 104, "…", 3226, 3338, 3340, 3353, 3358]}, "(0, ζ, 0)": {"ζ = 0": [0, 0, 0, 38, 59, 59, 70, 74, 78, 78, 90, 97, 99, 108, 116, 119, 121, "…", 3214, 3215, 3336, 3336, 3355, 3355], "ζ = 1/4*": [12, 19, 22, 34, 51, 60, 64, 74, 79, 80, 92, 96, 102, 107, 114, "…", 3214, 3215, 3336, 3336, 3355, 3355], "ζ = 1/2": [24, 24, 36, 36, 43, 43, 70, 70, 81, 81, 95, 95, 105, 105, 112, 112, 126, 126, 148, 148, 154, 154, 163, 163, 271, 271, 275, 275, 407, 407, "…", 3209, 3209, 3211, 3211, 3215, 3215, 3336, 3336, 3355, 3355]}, "(0, 0, ζ)": {"ζ = 0": [0, 0, 0, 38, 58, 59, 70, 74, 78, 78, 90, 98, 99, 103, 116, 119, 121, "…", 3212, 3217, 3336, 3336, 3343, 3401], "ζ = 1/4*": [29, 32, 53, 57, 68, 68, 72, 76, 81, 82, 91, 99, 100, 103, 111, 113, "…", 3219, 3336, 3338, 3358, 3387], "ζ = 1/2": [51, 51, 53, 53, 68, 68, 77, 77, 87, 87, 99, 99, 102, 102, 105, 105, 117, 117, 136, 136, 150, 150, 192, 192, 274, 274, 277, 277, 413, 413, "…", 3210, 3210, 3211, 3211, 3223, 3223, 3339, 3339, 3368, 3368]}}, "density_of_states": {"bin_width_cm-1": 200, "percent_of_modes": [22, 4, 12, 20, 5, 7, 7, 7, 4, 0, 0, 0, 0, 0, 0, 2, 9]}, "mean_frequency_cm-1": 996, "mean_frequency_by_element_cm-1": {"C": 833, "H": 1662, "N": 671, "S": 299}, "debye_temperature_of_the_mean_frequency_K": 1911, "widest_gap_cm-1": 1499, "branch_groups": [{"branches": 24, "range_cm-1": [0, 193], "kinetic_energy_percent": {"N": 49, "S": 29, "C": 19}}, {"branches": 4, "range_cm-1": [265, 282], "kinetic_energy_percent": {"N": 50, "C": 32}}, {"branches": 2, "range_cm-1": [405, 413], "kinetic_energy_percent": {"N": 54, "S": 21, "H": 20}}, {"branches": 2, "range_cm-1": [420, 436], "kinetic_energy_percent": {"N": 49, "S": 29, "H": 18}}, {"branches": 16, "range_cm-1": [525, 668], "kinetic_energy_percent": {"C": 31, "N": 31, "H": 27, "S": 11}}, {"branches": 4, "range_cm-1": [681, 695], "kinetic_energy_percent": {"C": 34, "N": 30, "S": 27}}, {"branches": 4, "range_cm-1": [735, 765], "kinetic_energy_percent": {"H": 82, "C": 13}}, {"branches": 8, "range_cm-1": [771, 812], "kinetic_energy_percent": {"H": 50, "C": 22, "N": 20}}, {"branches": 4, "range_cm-1": [907, 915], "kinetic_energy_percent": {"N": 46, "C": 37, "H": 17}}, {"branches": 4, "range_cm-1": [1064, 1076], "kinetic_energy_percent": {"N": 66, "H": 23, "C": 11}}, {"branches": 2, "range_cm-1": [1149, 1161], "kinetic_energy_percent": {"N": 57, "H": 34}}, {"branches": 2, "range_cm-1": [1170, 1175], "kinetic_energy_percent": {"N": 57, "H": 32, "C": 11}}, {"branches": 4, "range_cm-1": [1239, 1246], "kinetic_energy_percent": {"H": 62, "N": 29}}, {"branches": 4, "range_cm-1": [1361, 1379], "kinetic_energy_percent": {"H": 41, "C": 37, "N": 21}}, {"branches": 4, "range_cm-1": [1468, 1478], "kinetic_energy_percent": {"C": 53, "N": 43}}, {"branches": 4, "range_cm-1": [1538, 1577], "kinetic_energy_percent": {"C": 65, "N": 18, "H": 17}}, {"branches": 2, "range_cm-1": [1638, 1652], "kinetic_energy_percent": {"H": 76, "N": 17}}, {"branches": 2, "range_cm-1": [1671, 1678], "kinetic_energy_percent": {"H": 78, "N": 16}}, {"branches": 2, "range_cm-1": [3177, 3180], "kinetic_energy_percent": {"H": 95}}, {"branches": 6, "range_cm-1": [3199, 3240], "kinetic_energy_percent": {"H": 93}}, {"branches": 4, "range_cm-1": [3335, 3401], "kinetic_energy_percent": {"H": 90}}], "zero_point_energy_meV_per_atom": 185.2, "vibrational_free_energy_meV_per_atom": {"50 K": 185, "100 K": 183, "200 K": 176, "298 K": 165, "600 K": 110, "1000 K": -4}, "vibrational_entropy_J_per_K_mol_atoms": {"50 K": 1.8, "100 K": 4.5, "200 K": 8.9, "298 K": 12.6, "600 K": 22.3, "1000 K": 31.9}, "isochoric_heat_capacity_J_per_K_mol_atoms": {"50 K": 3.0, "100 K": 5.0, "200 K": 8.0, "298 K": 10.9, "600 K": 16.8, "1000 K": 20.3}, "isochoric_specific_heat_at_298_K_J_per_g_K": 0.969, "mean_on_site_force_constant_N_per_m": {"C": 730, "H": 238, "N": 656, "S": 302}, "rms_displacement_along_one_axis_at_298_K_Å": null, "rms_displacement_along_one_axis_at_0_K_Å": null, "rms_displacement_by_axis_at_298_K_Å": null}, "ground_state": {"method": "r²SCAN+rVV10", "program": "dft", "energy_above_hull_meV_per_atom": 223, "magnetic_order": "none"}, "notes_on_the_results": {"notes": ["No mode is imaginary at the wavevectors that were calculated. Between them the interpolation dips to 6i cm⁻¹ in a few modes, which is probably its own error.", "The zone's boundary is listed only where a wave doubles the cell. The softest mode there has 42% of its kinetic energy on N, 31% on S and 24% on C.", "The displacements are unsettled and may be far off, and the sums at 50 to 200 K are less sure than the rest, since they rest on the longest waves, which the interpolation makes too soft.", "A mode at Γ or on the zone's boundary is too soft, beside the calculation's noise, to be sure of its frequency or that it's real.", "The dispersion's lines are in the reciprocal axes of the conventional cell, and run from Γ up to the wave that doubles the primitive cell. A point with * is interpolated, which is least sure for the lowest branches, and can make a real mode imaginary. At ζ = 0 the longitudinal modes have their shift for that direction. Here the interpolation may well make the lowest modes too soft. Only the lowest and the highest modes are listed, and … stands for the rest."]}, "run_times": {"this_property": ["r²SCAN+rVV10 single point, 246 runs: from 6 s (36 atoms, 48 k-points) to 95 s (72 atoms, 24 k-points) on 16 vCPUs, summing to 77 min.", "r²SCAN DFPT permittivity and Born charges with their ground state (36 atoms, 24 k-points, further k-points of its own for the field's response): 21 s on 16 vCPUs (AMD EPYC).", "phonopy, phonon spectrum and thermal properties from given force constants (36 atoms): 15 s on 4 vCPUs (AMD EPYC).", "phonopy, phonon density of states from given force constants (36 atoms): 6 s on 4 vCPUs (AMD EPYC).", "phonopy, phonon dispersion from given force constants (36 atoms): 2 s on 4 vCPUs (AMD EPYC).", "Together these used 21 vCPU-hours."]}}